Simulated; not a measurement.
{"material": "amorphous SiO₂/largely crystalline HfO₂ with an oxide layer of 75% Al and 25% Sn", "family": "dipole layers between amorphous silica and largely crystalline hafnia", "design": {"dopant": "Sn", "codopant": "Al", "share": 75}, "added_cations_1e14_per_cm2": {"Al": 5.44, "Sn": 1.81}, "method": "Learned potentials made this structure. NEP89 quenched the two films, and PET-MAD relaxed them, and then, with every mass set to 25 u, melted the middle of the stack at 5000 K, held it at 3200 K for 4.5 ps, cooled it to 1400 K in 9 ps and then to 100 K, and relaxed it. r²SCAN at 500 eV (PAW, Γ point, dipole correction) then relaxed it for up to 12 steps, towards 0.12 eV/Å. Atoms tagged 0 stayed where the potentials put them, and those tagged 2 moved as one body. The undoped stacks' and crystalline oxides' values were calculated beforehand in the DFT code, with the same PAW files. A threshold shift is the vacuum step of a blank, which is the same stack with a layer of HfO₂, less this stack's.", "check_against_measurements": "This method missed its check: for six elements, differences between mean shifts were 0.32 V off, where 0.25 was allowed and predicting no change gives 0.44. That supports a large change's direction, and not its size. The other quantities are unchecked. Measured with Al alone, in other stacks: +40 mV for each 10¹⁴/cm² (Suarez-Segovia et al., IEEE Electron Device Letters), and +0.12 V for 0.56 nm of its oxide (Zheng et al., IEEE Transactions on Electron Devices, 2022). No measured shift was compared for Sn.", "limits": "There is no silicon channel, gate metal or fixed charge, and the layer was put at the interface by hand. The potentials have no explicit long-range electrostatics. PET-MAD's energies favour large dipoles more than r²SCAN's do, so it probably exaggerates differences between layers. The slab's free faces can set its gap. The melt's height is fixed by an assumed volume for each oxide, which the added thickness mostly repeats.", "note": "This is one small glass. Its step scatters from glass to glass by 0.6 to 1.2 V, depending on the layer, so only the mean of many is a prediction. A state's shares are as the DFT code divides it among the atoms, and another division would give other shares.", "zero_of_the_shifts": "The blank only adds HfO₂ to HfO₂, which should shift nothing, yet its vacuum step lies 0.26 ± 0.05 V from that of the stack with no layer, for an unknown cause. So the zero of these shifts is unsure by about that much, and those from the blank were mostly more negative than the measured ones. This layer's mean shift is negative from the blank and positive from the stack with no layer, so the calculation doesn't show which way it moves a threshold.", "threshold_shift_of_all_cells_V": {"mean": -0.05, "standard_error": 0.076, "cells": 117, "mean_from_the_stack_with_no_layer": 0.253}, "r2SCAN": {"vacuum_step_hafnia_less_silica_eV": -2.459, "slab_gap_eV": 3.773, "highest_filled_state_shares": {"Si": 0.03, "O": 0.96, "Hf": 0.0, "Al": 0.01, "Sn": 0.01}, "lowest_empty_state_shares": {"Si": 0.01, "O": 0.56, "Hf": 0.09, "Al": 0.03, "Sn": 0.3}, "threshold_shift_V": 0.527, "largest_force_left_eV_per_angstrom": 0.077, "dopants": {"Al": {"effective_coordination_number": 4.15, "oxygen_bond_angstrom": 1.786, "share_of_its_oxygens_on_Si": 0.4, "share_of_its_oxygens_on_Hf": 0.64}, "Sn": {"effective_coordination_number": 4.47, "oxygen_bond_angstrom": 1.974, "share_of_its_oxygens_on_Si": 0.38, "share_of_its_oxygens_on_Hf": 0.38}}, "Si_O_Si_bridges": 41, "oxygens_on_one_Si": 14, "O_O_bonds": 0}, "structure_from_the_learned_potentials": {"cell_angstrom": [10.5, 10.5, 29.0], "elements": "Si O O O O Si Si O O O Si O Si O O Si Si O Si Si O O O O O O O Si O O Si O O O O O O O Si O Si Si O O Si O Si O O O O Si O O O O Si O O O Si O O Si O O Si O O Si Si Si O Hf Hf O O O O O O O O Hf O Hf O O O O O Hf O Hf O Hf O O O O O Hf Hf O O Hf Hf O O O O O Hf Hf O O O O Hf Hf O O O O Hf Hf O O O O Hf Hf O O Hf Hf O Hf Hf O O O Hf O Al O O O Al O O O Al O O Al O Al O O O Sn Al O Sn", "tags": "000001011011011100101010101100101100001101100101011011011110000110100100221222121111112221212121122121112212111222111122122112111222222112212211111111111111111111111", "positions_angstrom": [[2.89, 8.423, 5.969], [7.888, 6.806, 6.317], [8.286, 2.009, 7.296], [9.665, 8.575, 5.821], [4.387, 8.602, 5.394], [7.929, 2.376, 14.568], [6.776, 9.222, 8.851], [4.205, 3.726, 9.746], [0.348, 8.331, 12.594], [8.072, 8.752, 7.987], [1.454, 9.23, 13.403], [9.972, 1.498, 11.307], [1.938, 3.24, 7.036], [6.83, 10.473, 9.846], [7.533, 5.943, 10.766], [8.933, 5.422, 10.154], [1.843, 8.073, 8.51], [3.144, 2.26, 6.557], [10.437, 6.771, 12.44], [1.388, 6.0, 6.511], [5.731, 2.01, 10.76], [4.971, 0.527, 5.804], [2.666, 9.536, 12.374], [1.742, 9.541, 5.612], [9.089, 3.885, 10.684], [8.966, 5.626, 8.506], [10.084, 6.33, 10.921], [9.494, 2.908, 11.965], [0.643, 9.047, 7.969], [0.4, 2.81, 6.732], [0.639, 1.277, 10.219], [2.182, 4.626, 6.273], [4.142, 10.3, 10.386], [8.305, 2.533, 13.006], [7.006, 9.18, 5.559], [5.868, 2.868, 6.248], [1.496, 6.551, 8.042], [10.315, 5.756, 6.214], [2.713, 9.625, 10.765], [6.314, 8.025, 9.925], [8.16, 8.385, 6.392], [5.606, 0.398, 10.874], [6.63, 1.415, 14.774], [10.125, 0.452, 6.341], [8.85, 5.644, 6.882], [1.917, 2.219, 10.646], [0.329, 9.528, 6.431], [2.411, 8.19, 10.02], [4.987, 1.571, 8.308], [8.97, 1.268, 15.492], [5.394, 6.522, 12.152], [9.874, 1.693, 7.313], [1.351, 10.35, 10.29], [0.764, 10.486, 14.125], [2.157, 7.042, 5.534], [7.37, 8.104, 12.449], [6.643, 7.179, 11.28], [2.215, 4.737, 11.04], [9.282, 6.454, 13.515], [5.635, 9.435, 7.724], [4.702, 1.822, 6.715], [6.578, 3.609, 8.61], [3.113, 8.473, 7.586], [5.193, 6.589, 13.782], [7.798, 3.768, 15.318], [1.97, 3.516, 8.621], [2.627, 3.582, 10.06], [10.328, 1.296, 8.798], [8.047, 4.34, 6.418], [5.416, 2.756, 9.372], [7.188, 3.207, 7.14], [5.518, 9.542, 6.11], [3.466, 2.136, 21.778], [10.466, 0.665, 23.172], [1.836, 7.905, 18.062], [6.962, 2.135, 21.783], [5.211, 4.623, 23.548], [5.217, 7.064, 23.599], [5.226, 8.778, 19.959], [5.218, 9.872, 23.544], [8.733, 10.365, 19.76], [6.293, 5.832, 17.463], [10.139, 8.227, 18.671], [3.551, 10.281, 19.479], [1.814, 4.639, 15.532], [10.211, 4.742, 19.531], [10.463, 4.663, 21.591], [10.46, 7.386, 21.786], [10.471, 9.914, 21.587], [5.067, 3.523, 19.676], [1.718, 9.869, 23.542], [5.218, 7.412, 18.345], [3.463, 4.664, 21.593], [3.41, 4.98, 19.47], [10.464, 2.138, 21.785], [6.912, 4.76, 19.328], [4.973, 3.334, 16.19], [3.464, 7.384, 21.789], [8.712, 4.623, 23.547], [6.91, 3.458, 17.807], [6.968, 7.382, 21.78], [1.676, 2.291, 18.346], [7.923, 7.233, 14.654], [3.475, 6.463, 17.965], [1.718, 1.811, 23.595], [3.467, 0.665, 23.17], [5.402, 2.135, 18.063], [8.71, 7.067, 23.606], [1.396, 5.958, 19.058], [5.421, 8.125, 14.245], [8.618, 3.58, 19.99], [3.47, 9.909, 21.588], [6.964, 5.916, 23.175], [8.712, 3.253, 22.074], [8.636, 5.978, 19.072], [0.245, 3.921, 17.806], [1.839, 1.984, 16.135], [6.403, 5.831, 14.668], [6.963, 0.667, 23.174], [8.714, 8.503, 22.071], [5.367, 0.848, 19.676], [1.712, 4.619, 23.547], [8.718, 9.876, 23.539], [3.707, 8.933, 17.956], [0.427, 0.613, 15.976], [1.713, 8.5, 22.071], [1.864, 8.796, 19.907], [1.783, 0.817, 19.769], [1.703, 3.559, 20.002], [5.212, 1.816, 23.601], [5.213, 3.255, 22.073], [5.217, 8.501, 22.072], [1.708, 7.061, 23.601], [6.965, 9.912, 21.59], [10.459, 5.915, 23.177], [6.885, 10.037, 19.386], [2.879, 3.968, 17.791], [1.715, 3.253, 22.071], [3.461, 5.914, 23.178], [1.106, 9.644, 17.19], [8.712, 1.816, 23.6], [6.965, 4.66, 21.592], [0.128, 10.133, 19.293], [3.867, 5.886, 14.337], [7.429, 0.308, 15.854], [5.831, 10.473, 12.381], [1.118, 6.7, 16.578], [5.243, 6.057, 19.814], [1.732, 4.201, 12.607], [8.738, 7.085, 16.344], [6.712, 0.51, 17.48], [2.149, 8.41, 14.619], [6.476, 4.486, 16.224], [7.176, 8.323, 18.311], [7.581, 9.339, 14.855], [1.486, 5.063, 17.255], [10.461, 1.222, 17.976], [6.444, 9.312, 13.422], [2.999, 3.275, 13.391], [1.262, 5.954, 13.057], [0.163, 3.548, 12.824], [2.056, 6.5, 14.804], [8.714, 7.429, 18.031], [3.532, 1.365, 18.035], [3.21, 3.244, 15.291]]}, "structure_after_r2SCAN": {"cell_angstrom": [10.5, 10.5, 29.0], "elements": "Si O O O O Si Si O O O Si O Si O O Si Si O Si Si O O O O O O O Si O O Si O O O O O O O Si O Si Si O O Si O Si O O O O Si O O O O Si O O O Si O O Si O O Si O O Si Si Si O Hf Hf O O O O O O O O Hf O Hf O O O O O Hf O Hf O Hf O O O O O Hf Hf O O Hf Hf O O O O O Hf Hf O O O O Hf Hf O O O O Hf Hf O O O O Hf Hf O O Hf Hf O Hf Hf O O O Hf O Al O O O Al O O O Al O O Al O Al O O O Sn Al O Sn", "tags": "000001011011011100101010101100101100001101100101011011011110000110100100221222121111112221212121122121112212111222111122122112111222222112212211111111111111111111111", "positions_angstrom": [[2.89, 8.423, 5.969], [7.888, 6.806, 6.317], [8.286, 2.009, 7.296], [9.665, 8.575, 5.821], [4.387, 8.602, 5.394], [7.891, 2.522, 14.473], [6.776, 9.222, 8.851], [4.209, 3.744, 9.747], [0.382, 8.466, 12.505], [8.072, 8.752, 7.987], [1.486, 9.364, 13.322], [9.994, 1.549, 11.314], [1.938, 3.24, 7.036], [6.854, 10.469, 9.85], [7.546, 5.952, 10.79], [8.946, 5.473, 10.135], [1.843, 8.073, 8.51], [3.144, 2.26, 6.557], [10.467, 6.909, 12.347], [1.388, 6.0, 6.511], [5.747, 2.03, 10.741], [4.971, 0.527, 5.804], [2.721, 9.639, 12.322], [1.742, 9.541, 5.612], [9.16, 3.943, 10.636], [8.966, 5.626, 8.506], [10.076, 6.447, 10.852], [9.512, 2.975, 11.924], [0.643, 9.047, 7.969], [0.4, 2.81, 6.732], [0.648, 1.318, 10.209], [2.182, 4.626, 6.273], [4.168, 10.312, 10.304], [8.268, 2.653, 12.914], [7.006, 9.18, 5.559], [5.868, 2.868, 6.248], [1.496, 6.551, 8.042], [10.315, 5.756, 6.214], [2.737, 9.667, 10.708], [6.3, 8.02, 9.902], [8.16, 8.385, 6.392], [5.608, 0.423, 10.831], [6.57, 1.595, 14.692], [10.125, 0.452, 6.341], [8.85, 5.644, 6.882], [1.916, 2.27, 10.672], [0.329, 9.528, 6.431], [2.408, 8.211, 10.022], [4.987, 1.571, 8.308], [8.918, 1.39, 15.353], [5.358, 6.558, 12.108], [9.874, 1.693, 7.313], [1.382, 10.403, 10.25], [0.784, 10.628, 14.015], [2.157, 7.042, 5.534], [7.328, 8.136, 12.42], [6.628, 7.186, 11.248], [2.19, 4.807, 10.962], [9.34, 6.6, 13.456], [5.635, 9.435, 7.724], [4.702, 1.822, 6.715], [6.578, 3.609, 8.61], [3.113, 8.473, 7.586], [5.177, 6.65, 13.733], [7.815, 3.909, 15.236], [1.97, 3.516, 8.621], [2.632, 3.61, 10.046], [10.328, 1.296, 8.798], [8.047, 4.34, 6.418], [5.41, 2.768, 9.358], [7.188, 3.207, 7.14], [5.518, 9.542, 6.11], [3.406, 2.389, 21.618], [10.405, 0.919, 23.011], [1.784, 8.116, 17.876], [6.901, 2.388, 21.622], [5.15, 4.876, 23.388], [5.156, 7.317, 23.438], [5.163, 9.001, 19.794], [5.157, 10.126, 23.384], [8.677, 10.447, 19.622], [6.235, 6.008, 17.324], [10.111, 8.427, 18.488], [3.498, 10.498, 19.311], [1.736, 4.787, 15.393], [10.153, 4.964, 19.373], [10.402, 4.917, 21.43], [10.4, 7.64, 21.625], [10.411, 10.168, 21.426], [5.006, 3.751, 19.522], [1.658, 10.123, 23.382], [5.161, 7.615, 18.18], [3.403, 4.917, 21.432], [3.35, 5.204, 19.3], [10.403, 2.391, 21.624], [6.854, 4.978, 19.182], [4.951, 3.523, 16.088], [3.404, 7.638, 21.628], [8.651, 4.876, 23.386], [6.892, 3.642, 17.697], [6.908, 7.636, 21.619], [1.614, 2.488, 18.2], [7.93, 7.339, 14.546], [3.428, 6.665, 17.79], [1.658, 2.064, 23.434], [3.406, 0.918, 23.009], [5.361, 2.341, 17.93], [8.65, 7.321, 23.445], [1.345, 6.162, 18.893], [5.366, 8.187, 14.199], [8.567, 3.807, 19.841], [3.41, 10.163, 21.427], [6.904, 6.17, 23.015], [8.652, 3.506, 21.913], [8.575, 6.208, 18.954], [0.175, 4.11, 17.666], [1.805, 2.165, 16.004], [6.416, 5.914, 14.575], [6.902, 0.921, 23.013], [8.653, 8.756, 21.91], [5.319, 1.069, 19.541], [1.651, 4.873, 23.386], [8.658, 10.129, 23.378], [3.661, 9.146, 17.79], [0.39, 0.81, 15.824], [1.653, 8.754, 21.91], [1.814, 9.008, 19.738], [1.729, 1.029, 19.621], [1.644, 3.778, 19.846], [5.151, 2.069, 23.44], [5.153, 3.508, 21.913], [5.156, 8.754, 21.911], [1.647, 7.315, 23.44], [6.904, 10.166, 21.43], [10.399, 6.169, 23.016], [6.816, 10.232, 19.225], [2.816, 4.172, 17.626], [1.654, 3.506, 21.91], [3.401, 6.168, 23.018], [1.067, 9.857, 17.032], [8.652, 2.069, 23.44], [6.905, 4.914, 21.431], [0.079, 10.328, 19.138], [3.863, 5.971, 14.344], [7.364, 0.451, 15.726], [5.78, 10.522, 12.351], [1.064, 6.879, 16.423], [5.179, 6.289, 19.663], [1.705, 4.294, 12.528], [8.715, 7.212, 16.243], [6.653, 0.695, 17.345], [2.167, 8.544, 14.546], [6.475, 4.644, 16.106], [7.12, 8.514, 18.155], [7.521, 9.452, 14.781], [1.402, 5.249, 17.101], [10.402, 1.413, 17.833], [6.386, 9.356, 13.366], [2.996, 3.406, 13.309], [1.291, 6.08, 12.928], [0.148, 3.643, 12.814], [2.036, 6.638, 14.68], [8.664, 7.644, 17.904], [3.487, 1.578, 17.896], [3.188, 3.44, 15.204]]}, "run_times": ["melt and quench of 2 cells with the learned potential PET-MAD, 64 runs (165 atoms): 2,051 to 6,573 s each on 4 vCPUs (AMD EPYC, Intel Xeon).", "r²SCAN relaxation, 127 runs (165 atoms): 98 to 1,062 s each on 16 vCPUs (AMD EPYC, Intel Xeon).", "HSE06 single point, 3 runs (165 atoms): 389 to 684 s each on 16 vCPUs (AMD EPYC)."]}